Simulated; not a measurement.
{"step": "TaCp2* → Ta(cyclo[CCHCHCHCH])(Cp)* + H*", "abbreviations": {"Cp": "cyclopentadienyl, C5H5"}, "face": "TaSi₂(10-12)", "about": "Part of a network of reactions for the thermal atomic layer deposition of TaSi2 on itself. The slab was cut from the crystal at rev-vdW-DF2's lattice (a = 4.800, c = 6.586 Å), and is 7.6 Å thick, with its lowest 52% of atoms held and Si outermost. In rev-vdW-DF2 it had the lowest surface energy of 24 endings of 6 low-index faces that aren't polar, each in its smallest cell, at chemical potentials midway between those of the film's equilibria with its two neighbouring solids. In rev-vdW-DF2's tests of this slab with Cl, CO and an adatom, a finer k-mesh than the energies' moved an energy of adsorption by up to 0.009 eV (0.6%), a wider cell (where the site was the same) by 0.01 eV (0.7%), and more held layers by 0.06 eV (3.8%), where the percentages are of those energies' mean size.", "method": "Plane-wave PAW DFT in our DFT code. rev-vdW-DF2 made the structures and vibrations, from starts that learned potentials proposed, and r²SCAN+rVV10, optB88-vdW and RPBE are single points on those structures. optB88-vdW is close kin to rev-vdW-DF2, so their agreement shows little, and RPBE has no dispersion, so it binds large fragments too weakly. A star marks what is adsorbed. Each fragment is alone in its cell on a clean face, where a film that grows is crowded and rough. Energies are electronic, with no zero-point energy unless they say so. The slab is Ta36Si80, with its lowest 60 atoms held, in a cell of 2.04 nm² by 25 Å, with a dipole correction. Its k-mesh is 2×2 shifted for structures and 2×2 shifted for energies, which are extrapolated from a Gaussian smearing of 0.2 eV. Each energy had a search for lower electronic states. rev-vdW-DF2's also tested for a magnet, and the other methods have spin only where it found one. Wavenumbers are with the slab held still, so by the reduced mass the stretch of a bond to one of its atoms is too low, by up to about half where that atom is much the lighter. Reactants and products are each at their lowest found, and apart, from runs that aren't among those timed here. Atoms count as bonded within 1.22 times the sum of their covalent radii plus 0.1 Å, and hollows of different stacking aren't told apart.", "search": "The learned potential PET-MAD began 18 scans and 40 guesses with the bonds half made, and refined the lowest, which it also tried at 24 other places. Another learned potential climbed from 32 copies of the lowest tops. DFT tried 4 of the lowest paths, and a lower one may exist. Moves between sites and conformers are taken to be faster than the step. One calculator jumped between all these structures, which is the likely cause of any warning on its trajectory's energy.", "known_errors": ["Against 15 barriers of small molecules on Ru, Rh, Ir and NiAl, derived from measurements (three are those of functionals that match molecular beams, one of them RPBE), the mean absolute error was 0.41 eV (46% of the mean size) in rev-vdW-DF2, 0.50 (55%) in r²SCAN+rVV10, 0.35 (39%) in optB88-vdW and 0.16 (18%) in RPBE. On average rev-vdW-DF2 put the 7 from the gas 0.56 eV (77%) too low, the 5 splittings on the surface 0.29 eV (31%) too low and the 3 recombinations 0.28 eV (22%) too high. In rev-vdW-DF2, 29 differences between them of over 0.2 eV (0.87 on average) were 58% off, and 86% had the right sign. So rev-vdW-DF2 missed our pass mark (0.2 eV and 25%, with differences under 50% off and 85% right in sign). RPBE met it. Trends between faces are barely tested. No measured case had a halogen, a precursor or a large ligand, or was on Mo or a silicide.", "In all 26 whole reactions that were checked against tabulated enthalpies (of metal halides, carbonyls and RuO₄), all four methods put the way from the gaseous precursor to the film too far uphill, by a mean 1.6 to 1.9 eV a molecule (47% to 57% of the mean size). Their spread doesn't show this error, and how it's shared among the steps is unknown.", "A random 162 steps were searched again on PET-MAD alone, about three times as hard and from another seed. In rev-vdW-DF2 its top was over 0.1 eV lower (about 14% of a typical barrier) in 24, and that much higher in 11. Only 10 of the lower ones were converged saddles that lead to the products, and those were at most 0.5 eV lower.", "As a test of the program alone, VASP made r²SCAN+rVV10 single points on the same structures for 1099 steps of smaller fragments without spin. Its barriers differed from our DFT code's by a mean 0.004 eV (0.6% of their mean size), and by at most 0.03."], "outcome": "The top is a saddle that was converged on DFT's forces, with a negative curvature along its mode. DFT relaxations from its two sides gave the structures before and after it. Those could stop at 0.05 eV/Å, so either may be a shelf and no true minimum.", "top_above_the_reactants_eV": {"rev-vdW-DF2": 0.35, "r²SCAN+rVV10": 0.45, "optB88-vdW": 0.33, "RPBE": 0.55, "range": "0.22 eV, 52% of their mean size (0.12 eV without RPBE)"}, "reaction_energy_eV": {"rev-vdW-DF2": -0.97, "r²SCAN+rVV10": -1.13, "optB88-vdW": -0.87, "RPBE": -0.77, "range": "0.36 eV, 39% of their mean size (0.26 eV without RPBE)", "signs": "agree"}, "rates": {"about": "By transition-state theory, at kT/h over the highest in free energy of the top and the two sides, with no tunnelling, diffusion or count of equivalent paths. Where two fragments meet, a constant is per site, and is to be multiplied by both coverages. The adsorbate's atoms vibrate harmonically on a rigid slab, with imaginary modes and those under 50 cm⁻¹ raised to that, which understates the entropy of what is loosely bound.", "°C": [200, 300, 400], "forward": {"rev-vdW-DF2_zero_point_change_to_the_top_eV": -0.11, "rev-vdW-DF2_prefactor_over_the_top_at_300_°C_per_s": "2.1e+12", "log10_rate_constant_per_s": {"rev-vdW-DF2": [9.8, 10.3, 10.6], "r²SCAN+rVV10": [8.7, 9.4, 9.9], "optB88-vdW": [10.1, 10.5, 10.8], "RPBE": [7.6, 8.5, 9.1], "range": [2.5, 2.0, 1.7], "range_without_RPBE": [1.4, 1.1, 0.9]}}, "backward": {"rev-vdW-DF2_zero_point_change_to_the_top_eV": -0.02, "rev-vdW-DF2_prefactor_over_the_top_at_300_°C_per_s": "6.3e+12", "log10_rate_constant_per_s": {"rev-vdW-DF2": [-1.0, 1.4, 3.2], "r²SCAN+rVV10": [-3.8, -0.9, 1.2], "optB88-vdW": [0.3, 2.5, 4.0], "RPBE": [-1.1, 1.4, 3.1], "range": [4.1, 3.4, 2.8], "range_without_RPBE": [4.1, 3.4, 2.8]}}}, "in_rev-vdW-DF2": {"apart": {"TaCp2*": "Ta to 4 Si and 1 Ta; C to 1 Ta; H to 1 Ta", "Ta(cyclo[CCHCHCHCH])(Cp)*": "Ta to 4 Si and 2 Ta; C to 1 Si and 1 Ta; C to 1 Ta; C to 1 Si", "H*": "H to 1 Si and 1 Ta"}, "along_the_path": {"before": {"eV_against_the_top_on_the_structures_mesh": -0.19, "parting_C2–H3_Å": 1.14, "bonded": "Ta to 2 Si and 1 Ta; C to 1 Ta; H to 1 Ta"}, "top": {"eV_against_the_top_on_the_structures_mesh": 0.0, "parting_C2–H3_Å": 1.45, "bonded": "Ta to 2 Si and 1 Ta; C to 1 Ta; H to 1 Ta"}, "after": {"eV_against_the_top_on_the_structures_mesh": -0.43, "parting_C2–H3_Å": 2.15, "bonded": "Ta to 2 Si and 1 Ta; C to 1 Ta; H to 2 Ta"}}, "at_the_top": {"bonds_to_the_slab_Å": {"Ta1–Si(s)": [2.66, 2.66], "Ta1–Ta(s)": [3.36], "C2–Ta(s)": [2.27], "H3–Ta(s)": [1.99]}, "own_bonds_Å": {"Ta1–C2": 2.27, "Ta1–C4": 2.32, "C2–C4": 1.46, "Ta1–C6": 2.42, "C4–C6": 1.41, "Ta1–C8": 2.44, "C6–C8": 1.42, "Ta1–C10": 2.38, "C2–C10": 1.46, "C8–C10": 1.41, "Ta1–C12": 2.4, "Ta1–C14": 2.4, "C12–C14": 1.43, "Ta1–C16": 2.39, "C14–C16": 1.43, "Ta1–C18": 2.47, "C16–C18": 1.43, "Ta1–C20": 2.47, "C12–C20": 1.43, "C18–C20": 1.41}, "bader_charge_e": 0.06, "bader_charges_e": {"Ta1": 1.5, "C2": -0.49, "C4": -0.19, "C6": -0.13, "C8": -0.13, "C10": -0.16, "C12": -0.17, "C14": -0.13, "C16": -0.16, "C18": -0.14, "C20": -0.14}, "work_function_eV": {"clean": 4.95, "with_it": 4.04}, "d_band_centre_of_the_bonded_atoms_when_clean_eV": 0.61, "largest_move_of_a_slab_atom_Å": 1.16, "wavenumbers_cm-1": "954i 55 56 80 88 101 126 146 174 235 276 299 304 321 351 380 566 584 590 649 730 777 788 792 799 817 825 829 830 835 845 890 894 897 983 994 999 1033 1043 1051 1054 1098 1111 1120 1156 1237 1255 1350 1351 1359 1396 1403 1409 1419 3095 3107 3111 3119 3131 3138 3140 3147 3157", "structure_Å": "Ta1 0.00 0.00 1.90; C2 -1.84 -0.97 0.99; H3 -2.76 -1.04 -0.13; C4 -2.30 0.19 1.76; H5 -2.81 1.05 1.34; C6 -2.08 -0.06 3.13; H7 -2.30 0.63 3.94; C8 -1.51 -1.36 3.27; H9 -1.20 -1.83 4.20; C10 -1.39 -1.93 1.98; H11 -1.01 -2.92 1.76; C12 1.66 -0.17 3.62; H13 1.96 -1.14 4.01; C14 0.62 0.66 4.12; H15 -0.04 0.42 4.95; C16 0.56 1.84 3.32; H17 -0.12 2.68 3.44; C18 1.64 1.78 2.39; H19 1.92 2.56 1.69; C20 2.32 0.55 2.58; H21 3.20 0.21 2.04; Ta(s) -1.04 -1.00 -1.14; Si(s) -0.18 1.56 -0.24; Si(s) 1.25 -1.51 0.10"}}, "notes": ["Whatever has over nine atoms other than H is in a wider cell than the rest. Each energy is taken against its own cell's clean slab."], "doubts": ["Some of these results are doubtful; see the notes after them."], "notes_on_the_results": {"doubts": ["Ta(cyclo[CCHCHCHCH])(Cp)* has a ring that lies on the slab, and holds its Ta by only one carbon, so it's well on the way to splitting.", "The top moves an atom of the slab by 1.16 Å, so it doesn't simply lie on the face as that was cut."]}, "run_times": ["a search for a fragment's poses with the learned potential PET-MAD (137 atoms): 1,370 s on 16 vCPUs (Intel Xeon).", "a search for a step's saddles with the learned potential PET-MAD (137 atoms): 3,366 s on 16 vCPUs (Intel Xeon).", "rev-vdW-DF2 search for a saddle and its ends in our DFT code, with the learned potential PET-MAD choosing the steps, 2 runs (137 atoms): 1,353 to 2,632 s each on 16 vCPUs (AMD EPYC, Intel Xeon).", "rev-vdW-DF2 relaxation of a slab in our DFT code (116 atoms): 125 s on 16 vCPUs (AMD EPYC).", "rev-vdW-DF2 single point on a slab in our DFT code, with a search for lower electronic states, 3 runs (116 to 137 atoms): 76 to 847 s each on 16 vCPUs (AMD EPYC, Intel Xeon).", "r²SCAN+rVV10 single point on a slab in our DFT code, with a search for lower electronic states, 2 runs (116 to 137 atoms): 169 to 307 s each on 16 vCPUs (AMD EPYC).", "optB88-vdW single point on a slab in our DFT code, with a search for lower electronic states, 2 runs (116 to 137 atoms): 67 to 262 s each on 16 vCPUs (AMD EPYC, Intel Xeon).", "RPBE single point on a slab in our DFT code, with a search for lower electronic states, 2 runs (116 to 137 atoms): 59 to 66 s each on 16 vCPUs (AMD EPYC).", "searches for saddles and their ends with a learned potential, and not DFT (137 atoms): 24 s on one shared H100.", "rev-vdW-DF2 force constants of an adsorbate by finite differences in our DFT code, 4 runs (137 atoms): 1,172 to 1,606 s each on 16 vCPUs (AMD EPYC, Intel Xeon)."]}